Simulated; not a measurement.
{"formula": "LaRh2Si2N", "space_group": "I4/mmm", "property": "surface energy and work function", "of": {"face": "(1 0 3)", "termination": "half a plane of N, with Rh at 0.70 Å beneath it as cut"}, "method": {"name": "r²SCAN on a slab", "program": "dft", "known_error": "In our r²SCAN tests, work functions were 0.2 eV too low on average and up to 0.7 (37 faces of 16 crystals), and five elements' mean surface energies within 21% of measurement; compounds' are untested."}, "notes": ["The surface stress is rough: in our test on one face of a metal, it went from 0.8 to 1.9 N/m with the mesh and the thickness.", "The cut leaves half of one plane on each side, and a face that ends in a whole plane can have very different values.", "The cut breaks 17.7 La–Rh (3.55 Å), 5.9 La–N (2.85 Å), 5.9 Rh–Rh (2.85 Å), 5.9 Rh–Si (2.35 Å), 2.9 La–La (4.03 Å) and 2.9 Si–N (1.73 Å) bonds per nm², for the two new faces together.", "The slab is bare and stoichiometric. A learned potential (PET-OMat) chose its cut and starting positions, from which r²SCAN relaxed it. A reconstruction may have been missed, and no other thickness was tried."], "values": {"surface_energy_J_per_m2": 1.5, "work_function_eV": 4.1, "tensile_surface_stress_averaged_over_directions_N_per_m": 0.1, "outer_atoms_move_out_from_slab_middle_A": {"N": -0.68}}, "structure": {"cell": {"a": 4.03, "c": 11.715}, "sites": [["La", "2a", 0, 0, 0], ["Rh", "4d", 0, 0.5, 0.25], ["Si", "4e", 0, 0, 0.3525], ["N", "2b", 0, 0, 0.5]], "relaxed_in": "r²SCAN", "starting_structure": "a calculated one, made by putting other elements into a structure from the Materials Project or the Crystallography Open Database and relaxing it with the learned potential PET-OMat", "slab": {"atoms": 60, "thickness_A": 14.0, "surface_cell": {"a": 8.06, "b": 8.65, "gamma": 103.5}}}, "ground_state": {"method": "r²SCAN", "program": "dft", "energy_above_hull_meV_per_atom": 0, "magnetic_order": "none"}, "notes_on_the_results": {"notes": ["Another cut of this face gives 1.58 J/m², as the mean of its two sides."]}, "run_times": {"this_property": ["The learned potential PET-OMat, first guess at the structure, which DFT may not use (6 atoms): 17 s on 4 vCPUs (AMD EPYC).", "The learned potential PET-OMat, screening and relaxations of candidate slabs, 3 runs (at most 112 atoms): from 61 s (1 face) to 2.8 min (12 faces) on 16 vCPUs, summing to 5.0 min.", "r²SCAN relaxation in a fixed cell, 5 runs (cell with vacuum): from 46 s (36 atoms, 49 k-points, 5 steps) to 97 s (24 atoms, 81 k-points, 6 steps) on 16 vCPUs, summing to 5.4 min.", "r²SCAN single point, 8 runs: from 17 s (12 atoms, 1,200 k-points) to 3.5 min (60 atoms, 49 k-points, cell with vacuum) on 16 vCPUs, summing to 13 min.", "r²SCAN single point, 2 runs (6 atoms): 2.6 min (3,528 k-points) and 3.1 min (2,352 k-points) on 4 vCPUs (Intel Xeon).", "Together these used 6.8 vCPU-hours.", "These runs were for 5 cuts of its faces together."]}}